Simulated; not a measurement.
{"formula": "NaOs2Br8", "space_group": "P-1", "property": "band gap", "method": {"name": "HSE06, without phonons or spin–orbit coupling", "program": "dft", "known_error": "We have no test on such magnets, and in our tests on 44 magnetic insulators of 3d metals HSE06 missed the measured gap by 0.7 eV on average."}, "notes": ["Whether the gap is direct is judged in the zone of the magnetic cell, which is twice as large as the crystal's primitive cell and folds its bands.", "In our tests on eight semiconductors of Ru or Ir, HSE06's gaps were 0.3 eV wider than measured on average, and r²SCAN's were the nearer in six.", "Spin–orbit coupling, which is left out, may change this gap.", "An atomic sphere holds only a third to three quarters of a 4d or 5d ion's spin.", "The remaining notes are on the crystal's structure and ground state.", "r²SCAN+rVV10 can choose the wrong magnetic order, or give one to a crystal that really has none."], "caution": "Some of these results are doubtful; see the notes after them.", "structure": {"cell": {"a": 7.236, "b": 6.801, "c": 6.784, "alpha": 88.2, "beta": 106.71, "gamma": 106.06}, "sites": [["Na", "1a", 0, 0, 0], ["Os", "2i", 0.4488, 0.8317, 0.9569], ["Br", "2i", 0.138, 0.7888, 0.6767], ["Br", "2i", 0.237, 0.6884, 0.1756], ["Br", "2i", 0.2909, 0.296, 0.8034], ["Br", "2i", 0.3904, 0.1951, 0.3063]], "relaxed_in": "r²SCAN+rVV10", "starting_structure": "a calculated one from the Alexandria database"}, "values": {"band_gap_eV": 0.89, "gap_type": "indirect", "least_direct_gap_eV": 0.95, "band_gap_with_spin_orbit_eV": null, "sizes_of_the_largest_moments_within_atomic_spheres_μB": {"Os": 0.54}}, "ground_state": {"method": "r²SCAN+rVV10", "program": "dft", "energy_above_hull_meV_per_atom": 23, "band_gap_eV": 0.28, "band_gap_with_spin_orbit_eV": 0.35, "magnetic_order": "antiferromagnetic"}, "notes_on_the_results": {"notes": ["HSE06's state is the lower of two that were found with the d or f orbitals filled differently, by 1 meV per atom.", "HSE06 with spin–orbit coupling isn't set up here for magnets. The change that the coupling makes in r²SCAN+rVV10 would leave a gap of 0.96 eV, but what it does to this partly filled shell there needn't hold in HSE06.", "The remaining notes are on the crystal's structure and ground state.", "The crystal's relaxation moved far from the starting structure."]}, "run_times": {"this_property": ["HSE06 single point with band energies, 3 runs (22 atoms, 12 k-points, spin-polarised): from 65 s (bands at 7 k-points) to 85 s (bands at 8 k-points) on 32 vCPUs (Intel Xeon), summing to 3.7 min.", "PBEsol+U single point, 5 runs (22 atoms, 4 k-points, spin-polarised): 18 to 28 s each on 4 vCPUs (Intel Xeon), summing to 1.9 min.", "PBEsol+U search for the lowest filling of the orbitals (22 atoms, 4 k-points, spin-polarised, light settings): 9.5 min on 4 vCPUs (Intel Xeon).", "Together these used 2.7 vCPU-hours."]}}